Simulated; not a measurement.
{"formula": "K3VO3Se", "space_group": "P2_1/m", "property": "effective masses", "method": {"name": "r²SCAN without spin–orbit coupling or phonons, as the bare bands' conductivity masses, averaged over each edge's carriers at 300 K", "program": "The DFT code and BoltzTraP2 26.3.1"}, "notes": ["A carrier's mass is the harmonic mean over directions.", "The distance to the next band is the least at one k-point, among the states within 0.1 eV of the edge.", "Values are capped at 50 mₑ. A heavier mass is only rough, and the interpolation's noise can make it far too light.", "Coordinates of k are in the reciprocal axes of the conventional cell.", "The remaining notes are on the crystal's structure and ground state.", "In a chromate or an alkali metal's vanadate, the gap in r²SCAN can be too wide, as four were by 15 to 23% in our tests."], "caution": "Some of these results are doubtful; see the notes after them.", "values": {"electron_mass_mₑ": 6.8, "electron_masses_by_direction_mₑ": {"along b": 4.8, "at 6° from a": 6.7, "at 6° from the normal to the ab plane": 12}, "electron_density_of_states_mass_mₑ": 9.2, "effective_density_of_conduction_states_at_300_K_per_cm3": 7e+20, "conduction_bottom_at": "Γ", "distance_to_the_next_conduction_band_eV": 0.0, "hole_mass_mₑ": 11, "hole_masses_by_direction_mₑ": {"along b": 4.6, "at 10° from [10−1]": 31, "at 22° from the normal to the bc plane": "over 50"}, "hole_density_of_states_mass_mₑ": 12, "effective_density_of_valence_states_at_300_K_per_cm3": 1e+21, "valence_top_at": "zone-boundary point k = (0.5, 0, −0.5)", "distance_to_the_next_valence_band_eV": 0.0}, "structure": {"cell": {"a": 6.875, "b": 5.905, "c": 8.976, "beta": 105}, "sites": [["K", "2e", 0.1852, 0.25, 0.0313], ["K", "2e", 0.2792, 0.25, 0.4813], ["K", "2e", 0.7385, 0.25, 0.2315], ["V", "2e", 0.8056, 0.25, 0.7104], ["O", "2e", 0.6964, 0.25, 0.5187], ["O", "4f", 0.0531, 0.5163, 0.2359], ["Se", "2e", 0.549, 0.25, 0.844]], "relaxed_in": "r²SCAN", "starting_structure": "a calculated one from the Open Quantum Materials Database"}, "ground_state": {"method": "r²SCAN", "program": "dft", "energy_above_hull_meV_per_atom": 0, "magnetic_order": "none"}, "notes_on_the_results": {"notes": ["Holes, whose edge lies at the zone-boundary point k = (0.5, 0, −0.5): 4.60 mₑ along b, 31.4 at 10° from [10−1] and 55 at 22° from the normal to the bc plane, with a harmonic mean of 11.2. Their density-of-states mass, with all bands and valleys, is 11.8 mₑ. At the edge's own wavevector, the next band lies 0.34 eV lower. Among the states within 0.1 eV of the edge, that vertical distance falls to zero."], "on_the_method": {"known_error": "We have no test on bands as narrow as its electrons' and holes', whose masses depend strongly on the functional, and whose real carriers often hop as small polarons."}}, "run_times": {"this_property": ["r²SCAN single point with band energies, 4 runs (16 atoms, 36 k-points): from 5 s (bands at 53 k-points) to 28 s (bands at 320 k-points) on 16 vCPUs, summing to 70 s.", "r²SCAN single point with band energies (16 atoms, 36 k-points, bands at 1 k-point): 11 s on 4 vCPUs (Intel Xeon).", "BoltzTraP2, band interpolation and Boltzmann transport (16 atoms, 8 bands, 309 irreducible k-points): 3 s on 4 vCPUs (AMD EPYC).", "Together these used 20 vCPU-minutes."]}}